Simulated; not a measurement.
{"formula": "ScRuSbO6", "space_group": "P4_2nm", "property": "altermagnetism and spin splitting", "method": {"name": "r²SCAN", "program": "dft", "known_error": "Its classing of a given order agreed with a second analysis for all 137 antiferromagnets in our tests, so it is as sure as the calculated order and structure."}, "notes": ["The values leave out spin–orbit coupling.", "The remaining notes are on the crystal's structure and ground state.", "The magnetic orders were compared without spin–orbit coupling, which is strong on Ru, and can change which is lowest.", "r²SCAN can choose the wrong magnetic order, or give one to a crystal that really has none."], "caution": "The crystal's structure or ground state is in some doubt; see the notes after the results.", "values": {"is_altermagnet": false, "largest_spin_moment_within_a_sphere_μB": 1.15, "best_other_order_less_best_altermagnet_meV_per_magnetic_atom": -2.1}, "structure": {"cell": {"a": 4.679, "c": 9.415}, "sites": [["Sc", "2a", 0, 0, 0], ["Ru", "2a", 0, 0, 0.3304], ["Sb", "2a", 0, 0, 0.664], ["O", "4c", 0.1866, 0.1866, 0.4956], ["O", "4c", 0.2004, 0.2004, 0.1661], ["O", "4c", 0.2017, 0.2017, 0.8235]], "relaxed_in": "r²SCAN", "starting_structure": "a calculated one from the Alexandria database"}, "ground_state": {"method": "r²SCAN", "program": "dft", "energy_above_hull_meV_per_atom": 39, "magnetic_order": "antiferromagnetic"}, "notes_on_the_results": {"notes": ["In the calculated order, spins are opposed in all of the Ru–Ru pairs at 4.68 Å and in half at 5.75 Å. The real crystal's pattern can be another.", "It isn't an altermagnet, since a translation takes one spin's atoms to the other's, which makes the two spins' bands the same at every k-point. Of the orders that were searched, the best altermagnet lies 2.1 meV per Ru higher. That compares the best order of each sort on the structure and k-points of the search's rougher runs, and so leaves out what each gains by relaxing.", "The remaining notes are on the crystal's structure and ground state.", "Without a U, the gap in r²SCAN of a compound with moments on an open d shell can be several times too narrow."]}}